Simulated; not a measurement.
{"formula": "Fe2Co2Al7", "space_group": "C2/m", "property": "magnetic moments under pressure", "method": {"name": "r²SCAN, from cells of slightly less and more volume with the shape and atoms relaxed, at 0 K", "program": "dft", "known_error": "In our tests of r²SCAN on three strongly magnetic metals, the net moment's fall with pressure was within 12% of the measured one in two of them, but three times too small in YFe₂, and in 29 crystals whose d ln m/d ln V was 1 or more, another meta-GGA found no magnetic order in half, and typically differed by a factor of two in the rest."}, "notes": ["The remaining notes are on the crystal's structure and ground state.", "r²SCAN puts the magnetic metals Cr, Fe and Co too low in energy beside many of their compounds, so one that has been made can seem unstable, most of all where that element is among its competing phases.", "r²SCAN can give a metal moments that are too large, or that the real one lacks, and can choose the wrong order."], "structure": {"cell": {"a": 6.109, "b": 7.569, "c": 6.447, "beta": 102.41}, "sites": [["Fe", "4i", 0.3866, 0, 0.6331], ["Co", "4g", 0, 0.2928, 0], ["Al", "2c", 0, 0, 0.5], ["Al", "4i", 0.1827, 0, 0.9303], ["Al", "8j", 0.2109, 0.2996, 0.6966]], "relaxed_in": "r²SCAN", "starting_structure": "a calculated one from the Alexandria database"}, "values": {"log_moment_slope_with_log_volume": 1.23, "hydrostatic_bulk_modulus_GPa": 135}, "ground_state": {"method": "r²SCAN", "program": "dft", "energy_above_hull_meV_per_atom": 53, "magnetic_order": "ferromagnetic"}, "notes_on_the_results": {"notes": ["With 2% less and more volume (steps of 0.02 in ln V), and the shape and atoms relaxed, in the same magnetic order, the pressure changes by +2.83 and −2.59 GPa, which is a bulk modulus of 135 GPa. Each 1% of volume changes a by 0.27%, b by 0.41% and c by 0.32%, and the angles too.", "The integral of the spin density's size, which is 0.64 μB per atom, changes by −2.45% when squeezed and by +2.46% when stretched, so d ln m/d ln V is 1.23. The net moment changes by −0.085 and +0.084 μB per formula unit."]}, "run_times": {"this_property": ["r²SCAN relaxation in a fixed cell, 7 runs (11 atoms, 640 k-points, spin-polarised): from 25 s (2 steps) to 60 s (4 steps) on 16 vCPUs (AMD EPYC), summing to 4.5 min."]}}